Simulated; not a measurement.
{"formula": "CaLaMgNbO6", "space_group": "Cm", "property": "Raman spectrum", "method": {"name": "harmonic modes at Γ, from force constants, Born charges and Raman tensors by perturbation theory in r²SCAN, with Placzek's formula for a powder's areas at 532 nm and 300 K, off resonance", "program": "The DFT code, with our own scripts for the modes, their symmetries and their areas", "known_error": "In our tests on 40 insulators, half of 110 measured Raman lines were met within 1.4%, and nine in ten within 7%; the line of largest area was the one that is measured strongest in 8 of 10 crystals (whose spectra we took from memory), and no efficiency was set against a measured one."}, "notes": ["Strongest means of largest area. Widths aren't calculated, and a narrow line may stand taller.", "Only a few kinds of bond are examined in naming a mode's motion, so it may also stretch others.", "Polar modes are given at their transverse frequencies, with only the Raman area that is scattered within about 15 cm⁻¹ of those. Their longitudinal and oblique waves scatter at other frequencies, and are left out of the lines, the total and the shares.", "Stability away from Γ wasn't calculated.", "The remaining notes are on the crystal's structure and ground state.", "In a wide-gap oxide of Ti, V, Nb, Ta, Mo or W, the gap in r²SCAN is typically 0 to 15% below the measured edge of absorption, by our tests."], "caution": "Some of these results are doubtful; see the notes after them.", "values": {"lines_allowed_by_symmetry": 27, "strongest_line_cm-1": 99, "strongest_line_percent_of_area": 22, "strongest_line_efficiency_1e-9_per_cm_per_sr": 190, "total_efficiency_1e-9_per_cm_per_sr": 860, "lines": [{"frequency_cm-1": 77, "symmetry": "A″", "area_percent_of_strongest": 16, "kinetic_energy_and_motion": "O 67%, Ca 30%"}, {"frequency_cm-1": 99, "symmetry": "A″", "area_percent_of_strongest": 100, "kinetic_energy_and_motion": "O 70%, Ca 15%"}, {"frequency_cm-1": 106, "symmetry": "A″", "area_percent_of_strongest": 9, "kinetic_energy_and_motion": "O 64%, La 28%"}, {"frequency_cm-1": 147, "symmetry": "A′", "area_percent_of_strongest": 25, "kinetic_energy_and_motion": "La 62%, O 21%"}, {"frequency_cm-1": 173, "symmetry": "A′", "area_percent_of_strongest": 16, "kinetic_energy_and_motion": "La 60%"}, {"frequency_cm-1": 180, "symmetry": "A″", "area_percent_of_strongest": 32, "kinetic_energy_and_motion": "O 57%, Ca 25%, La 17%"}, {"frequency_cm-1": 190, "symmetry": "A′", "area_percent_of_strongest": 3, "kinetic_energy_and_motion": "Ca 80%"}, {"frequency_cm-1": 225, "symmetry": "A′", "area_percent_of_strongest": 2, "kinetic_energy_and_motion": "Ca 71%, O 17%"}, {"frequency_cm-1": 227, "symmetry": "A″", "area_percent_of_strongest": 1, "kinetic_energy_and_motion": "O 74%, Ca 17%"}, {"frequency_cm-1": 249, "symmetry": "A″", "area_percent_of_strongest": 5, "kinetic_energy_and_motion": "O 90%"}, {"frequency_cm-1": 277, "symmetry": "A′", "area_percent_of_strongest": 5, "kinetic_energy_and_motion": "O 43%, Nb 33%, Mg 22%"}, {"frequency_cm-1": 298, "symmetry": "A′", "area_percent_of_strongest": 6, "kinetic_energy_and_motion": "O 89%"}, {"frequency_cm-1": 308, "symmetry": "A″", "area_percent_of_strongest": 2, "kinetic_energy_and_motion": "O 59%, Nb 38%"}, {"frequency_cm-1": 317, "symmetry": "A′", "area_percent_of_strongest": 2, "kinetic_energy_and_motion": "O 43%, Nb 37%, Mg 19%"}, {"frequency_cm-1": 346, "symmetry": "A′", "area_percent_of_strongest": 3, "kinetic_energy_and_motion": "Mg 56%, O 22%, Nb 21%; stretches Mg–O"}, {"frequency_cm-1": 379, "symmetry": "A′", "area_percent_of_strongest": 9, "kinetic_energy_and_motion": "O 95%"}, {"frequency_cm-1": 383, "symmetry": "A″", "area_percent_of_strongest": 3, "kinetic_energy_and_motion": "Mg 87%; stretches Mg–O"}, {"frequency_cm-1": 392, "symmetry": "A′", "area_percent_of_strongest": 4, "kinetic_energy_and_motion": "Mg 77%; stretches Mg–O"}, {"frequency_cm-1": 411, "symmetry": "A″", "area_percent_of_strongest": 28, "kinetic_energy_and_motion": "O 98%"}, {"frequency_cm-1": 436, "symmetry": "A′", "area_percent_of_strongest": 29, "kinetic_energy_and_motion": "O 96%"}, {"frequency_cm-1": 452, "symmetry": "A′", "area_percent_of_strongest": 28, "kinetic_energy_and_motion": "O 100%"}, {"frequency_cm-1": 536, "symmetry": "A′", "area_percent_of_strongest": 10, "kinetic_energy_and_motion": "O 99%; stretches Nb–O and Mg–O"}, {"frequency_cm-1": 558, "symmetry": "A″", "area_percent_of_strongest": 15, "kinetic_energy_and_motion": "O 99%; stretches Nb–O and Mg–O"}, {"frequency_cm-1": 560, "symmetry": "A′", "area_percent_of_strongest": 3, "kinetic_energy_and_motion": "O 95%; stretches Nb–O"}, {"frequency_cm-1": 572, "symmetry": "A″", "area_percent_of_strongest": 2, "kinetic_energy_and_motion": "O 95%; stretches Nb–O and Mg–O"}, {"frequency_cm-1": 610, "symmetry": "A′", "area_percent_of_strongest": "<1", "kinetic_energy_and_motion": "O 95%; stretches Nb–O and Mg–O"}, {"frequency_cm-1": 775, "symmetry": "A′", "area_percent_of_strongest": 91, "kinetic_energy_and_motion": "O 100%; stretches Nb–O and Mg–O"}], "optical_modes_by_where_symmetry_allows_them": {"Raman and infrared": "16A′ + 11A″"}, "mean_electronic_permittivity": 4.36}, "structure": {"cell": {"a": 9.667, "b": 5.579, "c": 5.591, "beta": 125.25}, "sites": [["Ca", "2a", 0, 0, 0], ["La", "2a", 0.4983, 0, 0.4675], ["Mg", "2a", 0.7498, 0, 0.2305], ["Nb", "2a", 0.248, 0, 0.7293], ["O", "2a", 0.0082, 0, 0.5885], ["O", "2a", 0.4931, 0, 0.8812], ["O", "4b", 0.1979, 0.2443, 0.4315], ["O", "4b", 0.3032, 0.2488, 0.0255]], "relaxed_in": "r²SCAN", "starting_structure": "a calculated one from the Alexandria database"}, "ground_state": {"method": "r²SCAN", "program": "dft", "energy_above_hull_meV_per_atom": 6, "magnetic_order": "none"}, "notes_on_the_results": {"notes": ["The line at 775 cm⁻¹ is 91% as strong as the strongest, so a small error could make them change places.", "In the vibration at 99 cm⁻¹, with the largest move of an atom taken as 0.1 Å, the first-order changes of length include −0.07 to +0.07 Å for La–O (2.34 to 2.50 Å long, and changing most at 2.50) and −0.06 to +0.06 Å for Ca–O (2.35 to 2.45 Å long, and changing most at 2.45).", "For the three strongest lines, the sites with at least 15% of the kinetic energy are: O3 (34%), O4 (18%) and Ca (15%) in the A″ line at 99 cm⁻¹; O3 (37%) and O4 (36%) in the A′ line at 775 cm⁻¹; Ca (25%), O1 (18%), O3 (18%), La (17%) and O4 (15%) in the A″ line at 180 cm⁻¹. An element's sites are numbered in the structure's order."]}, "run_times": {"this_property": ["r²SCAN DFPT Γ-point phonons, permittivity and Born charges with their ground state (10 atoms, 4×4×4 k-mesh, further k-points of its own for the field's response): 22 s on 16 vCPUs (Intel Xeon).", "r²SCAN DFPT Γ-point phonons with their ground state (10 atoms, 300 k-points): 31 s on 16 vCPUs (AMD EPYC).", "r²SCAN DFPT Raman tensors and χ⁽²⁾ with their ground state (10 atoms, 3×3×3 k-mesh, 5×5×5 k-mesh for the density and further k-points of its own for the field's response): 46 s on 16 vCPUs (AMD EPYC).", "Together these used 26 vCPU-minutes."]}}